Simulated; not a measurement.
{"formula": "Sr2ZnCoO2Se2", "space_group": "P3m1", "property": "magnetic ground state among collinear orders", "method": {"name": "r²SCAN", "program": "dft", "known_error": "On insulators without a U in our tests, it told rightly whether a magnet has a net moment or is an antiferromagnet in 124 of 135, missed measured ordered moments by 0.4 μB on average, and gave an order to 9 of 22 that really have none. Its competing phases and elements may have used one too. Put on one zero, their energies agreed within 0.13 meV per atom in nine of ten, but about one magnetic run in fifty ended in another state."}, "notes": ["The moments are spins alone, and a site's is that within a sphere whose radius is about 0.4 of its atom's shortest bond.", "A label such as O1 counts that element's sites, in the structure's order.", "r²SCAN puts the magnetic metals Cr, Fe and Co too low in energy beside many of their compounds, so this crystal's energy above the hull may be too high."], "caution": "Some of these results are doubtful; see the notes after them.", "values": {"magnetic_order": "antiferromagnetic", "kind_of_order_is_decided_in_this_method": true, "net_moment_μB_per_formula_unit": 0.0, "site_moments_μB": {"Co": [2.18, -2.18], "O1": [0.15, -0.15], "Se1": [0.03, -0.03]}, "list_of_orders": [{"order": "the ground state's order (spins opposed in 2/3 of the Co–Co pairs at 4.03 Å, 1/3 at 6.97 Å and all at 11.62 Å)", "energy_meV_per_magnetic_atom": -28}, {"order": "spins opposed in 2/3 of the Co–Co pairs at 4.03 Å, 2/3 at 6.97 Å and all at 11.62 Å", "energy_meV_per_magnetic_atom": -25}, {"order": "spins opposed in 2/3 of the Co–Co pairs at 4.03 Å, 2/3 at 6.97 Å and none at 11.62 Å", "energy_meV_per_magnetic_atom": -25}, {"order": "spins opposed in none of the Co–Co pairs at 4.03 Å, none at 6.97 Å and all at 11.62 Å", "energy_meV_per_magnetic_atom": -0.1}, {"order": "parallel spins", "energy_meV_per_magnetic_atom": 0}]}, "structure": {"cell": {"a": 4.018, "c": 11.644}, "sites": [["Sr", "1a", 0, 0, 0], ["Sr", "1b", "1/3", "2/3", 0.4921], ["Zn", "1c", "2/3", "1/3", 0.7158], ["Co", "1c", "2/3", "1/3", 0.2189], ["O", "1c", "2/3", "1/3", 0.0601], ["O", "1c", "2/3", "1/3", 0.5542], ["Se", "1a", 0, 0, 0.2899], ["Se", "1b", "1/3", "2/3", 0.7971]], "relaxed_in": "r²SCAN", "starting_structure": "a calculated one from the Open Quantum Materials Database"}, "ground_state": {"method": "r²SCAN", "program": "dft", "energy_above_hull_meV_per_atom": 15}, "notes_on_the_results": {"notes": ["By their coarse meshes of k-points, the list's energies can be several meV off.", "Spins are opposed in 2/3 of the Co–Co pairs at 4.02 Å.", "This is the lowest state found from six collinear starts. The list's distances and energies, per Co, are from rougher runs with fewer k-points, on the structure relaxed from parallel spins. With the two compared states relaxed and with the full k-points, this state lies 29 meV per Co below parallel spins. The list leaves out the state without moments, which lies at +1581.", "By our own fit to the orders' energies, the Co–Co pairs at 4.03 Å favour opposed spins, yet this order has 1/3 of them parallel. So a non-collinear order, which this search leaves out, is likely to be lower.", "In its magnetic order, a distortion shifts atoms by up to 0.01 Å, which is averaged out in the structure that is given.", "Without a U, the gap in r²SCAN of a compound with moments on an open d shell can be several times too narrow."]}}